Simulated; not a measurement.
{"formula": "In3Te", "space_group": "P6_3/mmc", "property": "Bader charges", "method": {"name": "r²SCAN+rVV10, with Bader's analysis of the density", "program": "our DFT code", "known_error": "In our tests on over 100 crystals, our DFT code's and VASP's mean charges of an element differed by 0.01 e in the median, and by about 0.3 e at most, in perchlorates, where our DFT code's match a calculation with all the electrons."}, "notes": ["A Bader charge is not an oxidation state: in a salt it's usually smaller, and in an alloy it also counts how the atoms share the space.", "Our own script averages the atoms' charges, and gives any maximum of the density on a bond between two like atoms of a non-metal or metalloid to those atoms.", "Electrons between the atoms, as in an electride, count as an atom's unless the density has a maximum there.", "The values leave out spin–orbit coupling."], "structure": {"cell": {"a": 6.65, "c": 5.987}, "sites": [["In", "6h", 0.8334, 0.6668, 0.25], ["Te", "2c", "1/3", "2/3", 0.25]], "relaxed_in": "r²SCAN+rVV10", "starting_structure": "a calculated one from the Alexandria database"}, "values": {"mean_charges_e": {"In": 0.25, "Te": -0.75}, "mean_basin_volumes_Å3": {"In": 26.4, "Te": 35.4}}, "ground_state": {"method": "r²SCAN+rVV10", "program": "our DFT code", "energy_above_hull_meV_per_atom": 169, "magnetic_order": "none"}, "run_times": {"this_property": ["Our DFT code, r²SCAN+rVV10 single point with Bader charges (8 atoms, 576 k-points): 39 s on 4 vCPUs (Intel Xeon)."]}}